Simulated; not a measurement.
{"series": "Competing phases: rutile TiO₂ with 1 M for Ti and 1 Cl for O in 8 formula units, in the lowest arrangement found, stress-free", "what_changes": "M", "about": "These values are gathered from the members' own records, and the series may have further members that aren't given here. A pair of members is compared in the methods that have both. The methods disagree on it if two put it in opposite orders, each by more than any stated margin, and it's otherwise too close to tell if one is within that margin. Signs are counted likewise. A percentage is null where the mean size is within the margin. Agreement between methods doesn't show that they're right.", "quantities": [{"quantity": "the anatase phase's energy over the rutile one's, in meV per formula unit", "methods_and_checks": ["DFT in VASP at 0 K, in small ordered cells, from structures that the learned potential PET-MAD proposed. Each functional has its own relaxations, but for HSE06, which is on the r²SCAN+rVV10 structures. Of the checks against measurements that bear on such cells, r²SCAN+rVV10 passed none and missed 1, as the members' records say. A doped cell is one arrangement in one shape of cell, either of which can decide the sign of a change. Every method here puts undoped anatase, brookite and α-PbO₂-type TiO₂ below rutile, though all three are measured to lie above it."], "members": [{"member": "Al", "note": "The rutile cell ends in another form in PBEsol than in r²SCAN+rVV10 and the LDA, so their values are for different structures, in which some distances differ by about 1.1 Å or more, even at one volume. HSE06's energy for the rutile cell isn't for the form that r²SCAN+rVV10 kept, but for another of that functional's relaxed forms, which HSE06 puts 5 meV per formula unit lower.", "r²SCAN+rVV10": 56.2, "PBEsol": 5.3, "LDA": 31.1, "HSE06": -12.3}, {"member": "Ga", "note": "The anatase cell ends in another form in the LDA than in r²SCAN+rVV10 and PBEsol, so their values are for different structures, in which some distances differ by about 2.0 Å or more, even at one volume. The functionals end in different forms of the anatase cell, whose framework's bonds number 44 in r²SCAN+rVV10, 44 in PBEsol and 48 in the LDA.", "r²SCAN+rVV10": 59.2, "PBEsol": -1.4, "LDA": 32.2, "HSE06": -41.6}, {"member": "In", "note": "The anatase cell ends in another form in PBEsol than in r²SCAN+rVV10 and the LDA, so their values are for different structures, in which some distances differ by about 1.0 Å or more, even at one volume. The functionals end in different forms of the anatase cell, whose framework's bonds number 48 in r²SCAN+rVV10, 41 in PBEsol and 48 in the LDA. HSE06's energy for the anatase cell isn't for the form that r²SCAN+rVV10 kept, but for another of that functional's relaxed forms, which HSE06 puts 25 meV per formula unit lower.", "r²SCAN+rVV10": 102.0, "PBEsol": 40.2, "LDA": 64.2, "HSE06": 11.5}, {"member": "La", "note": "The anatase cell is partly rebuilt, since its framework has 3 bonds that the ideal phase lacks.", "r²SCAN+rVV10": 93.9, "PBEsol": 50.2, "LDA": 70.3, "HSE06": 41.4}, {"member": "Sc", "r²SCAN+rVV10": 81.8, "PBEsol": 24.5, "LDA": 42.4, "HSE06": 20.3}, {"member": "Y", "r²SCAN+rVV10": 123.7, "PBEsol": 65.9, "LDA": 76.6, "HSE06": 70.7}], "agreement": {"margin": 1.5, "all methods": {"on_each_member's_sign": {"agree": 4, "disagree": 2}, "on_each_pair's_order": {"agree": 12, "disagree": 3}}, "PBEsol against r²SCAN+rVV10": {"on_each_member's_sign": {"agree": 5, "disagree": 0, "too_close_to_tell": 1}, "on_each_pair's_order": {"agree": 13, "disagree": 2}, "mean_difference": -55.4, "mean_absolute_difference_as_percent_of_the_mean_size": 64.3, "mean_absolute_difference_in_changes_between_members_as_percent_of_their_mean_size": 25.1}, "LDA against r²SCAN+rVV10": {"on_each_member's_sign": {"agree": 6, "disagree": 0}, "on_each_pair's_order": {"agree": 13, "disagree": 1, "too_close_to_tell": 1}, "mean_difference": -33.3, "mean_absolute_difference_as_percent_of_the_mean_size": 38.7, "mean_absolute_difference_in_changes_between_members_as_percent_of_their_mean_size": 35.8}, "HSE06 against r²SCAN+rVV10": {"on_each_member's_sign": {"agree": 4, "disagree": 2}, "on_each_pair's_order": {"agree": 12, "disagree": 3}, "mean_difference": -71.1, "mean_absolute_difference_as_percent_of_the_mean_size": 82.6, "mean_absolute_difference_in_changes_between_members_as_percent_of_their_mean_size": 75.5}}}, {"quantity": "the α-PbO₂-type phase's energy over the rutile one's, in meV per formula unit", "methods_and_checks": ["DFT in VASP at 0 K, in small ordered cells, from structures that the learned potential PET-MAD proposed. Each functional has its own relaxations, but for HSE06, which is on the r²SCAN+rVV10 structures. Of the checks against measurements that bear on such cells, r²SCAN+rVV10 passed none and missed 1, as the members' records say. A doped cell is one arrangement in one shape of cell, either of which can decide the sign of a change. Every method here puts undoped anatase, brookite and α-PbO₂-type TiO₂ below rutile, though all three are measured to lie above it."], "members": [{"member": "Al", "note": "The rutile cell ends in another form in PBEsol than in r²SCAN+rVV10 and the LDA, so their values are for different structures, in which some distances differ by about 1.1 Å or more, even at one volume. HSE06's energy for the rutile cell isn't for the form that r²SCAN+rVV10 kept, but for another of that functional's relaxed forms, which HSE06 puts 5 meV per formula unit lower.", "r²SCAN+rVV10": -4.9, "PBEsol": -1.8, "LDA": -8.2, "HSE06": 17.9}, {"member": "Ga", "r²SCAN+rVV10": 5.7, "PBEsol": 10.7, "LDA": 0.2, "HSE06": 32.0}, {"member": "In", "r²SCAN+rVV10": 25.1, "PBEsol": 25.8, "LDA": 15.1, "HSE06": 52.5}, {"member": "La", "note": "From some starts the learned potential relaxed the α-PbO₂-type cell into another structure, which it put about 16 meV per formula unit lower, so that cell is probably only metastable. The α-PbO₂-type cell is partly rebuilt, since its framework has 3 bonds that the ideal phase lacks.", "r²SCAN+rVV10": 9.0, "PBEsol": 18.7, "LDA": -9.3, "HSE06": 56.0}, {"member": "Sc", "r²SCAN+rVV10": 32.2, "PBEsol": 33.0, "LDA": 22.4, "HSE06": 59.1}, {"member": "Y", "note": "The α-PbO₂-type cell is partly rebuilt, since its framework has 3 bonds that the ideal phase lacks. The functionals end in different forms of the α-PbO₂-type cell, whose framework's bonds number 47 in r²SCAN+rVV10, 46 in PBEsol and 49 in the LDA.", "r²SCAN+rVV10": 16.4, "PBEsol": 21.6, "LDA": 0.2, "HSE06": 54.5}], "agreement": {"margin": 1.5, "all methods": {"on_each_member's_sign": {"agree": 2, "disagree": 2, "too_close_to_tell": 2}, "on_each_pair's_order": {"agree": 9, "disagree": 3, "too_close_to_tell": 3}}, "PBEsol against r²SCAN+rVV10": {"on_each_member's_sign": {"agree": 6, "disagree": 0}, "on_each_pair's_order": {"agree": 15, "disagree": 0}, "mean_difference": 4.08, "mean_absolute_difference_as_percent_of_the_mean_size": 26.3, "mean_absolute_difference_in_changes_between_members_as_percent_of_their_mean_size": 23.9}, "LDA against r²SCAN+rVV10": {"on_each_member's_sign": {"agree": 3, "disagree": 1, "too_close_to_tell": 2}, "on_each_pair's_order": {"agree": 12, "disagree": 1, "too_close_to_tell": 2}, "mean_difference": -10.5, "mean_absolute_difference_as_percent_of_the_mean_size": 67.6, "mean_absolute_difference_in_changes_between_members_as_percent_of_their_mean_size": 42.7}, "HSE06 against r²SCAN+rVV10": {"on_each_member's_sign": {"agree": 5, "disagree": 1}, "on_each_pair's_order": {"agree": 12, "disagree": 2, "too_close_to_tell": 1}, "mean_difference": 31.4, "mean_absolute_difference_as_percent_of_the_mean_size": 202.0, "mean_absolute_difference_in_changes_between_members_as_percent_of_their_mean_size": 62.5}}}]}